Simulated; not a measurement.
{"material": "amorphous SiO₂/largely crystalline HfO₂ with an oxide layer of 75% Na and 25% Tb", "family": "dipole layers between amorphous silica and largely crystalline hafnia", "design": {"dopant": "Na", "codopant": "Tb", "share": 25}, "added_cations_1e14_per_cm2": {"Na": 5.44, "Tb": 1.81}, "method": "Learned potentials made this structure. NEP89 quenched the two films, and PET-MAD relaxed them, and then, with every mass set to 25 u, melted the middle of the stack at 5000 K, held it at 3200 K for 4.5 ps, cooled it to 1400 K in 9 ps and then to 100 K, and relaxed it. r²SCAN in our DFT code at 500 eV (PAW, Γ point, dipole correction) then relaxed it for up to 12 steps, towards 0.12 eV/Å. Atoms tagged 0 stayed where the potentials put them, and those tagged 2 moved as one body. The undoped stacks' and crystalline oxides' values were calculated beforehand in our DFT code, with the same PAW files. A threshold shift is the vacuum step of a blank, which is the same stack with a layer of HfO₂, less this stack's. The learned potential is poor for open 4f shells, so it melted Y in place of Tb, and only the DFT relaxation tells the two apart. There Tb is trivalent, with its 4f electrons held in the core, so their levels are left out of the gap.", "check_against_measurements": "This method missed its check: for six elements, differences between mean shifts were 0.32 V off, where 0.25 was allowed and predicting no change gives 0.44. That supports a large change's direction, and not its size. The other quantities are unchecked. No measured shift was compared for Na. No measured shift was compared for Tb.", "limits": "There is no silicon channel, gate metal or fixed charge, and the layer was put at the interface by hand. The potentials have no explicit long-range electrostatics. PET-MAD's energies favour large dipoles more than r²SCAN's do, so it probably exaggerates differences between layers. The slab's free faces can set its gap. The melt's height is fixed by an assumed volume for each oxide, which the added thickness mostly repeats.", "note": "This is one small glass. Its step scatters from glass to glass by 0.6 to 1.2 V, depending on the layer, so only the mean of many is a prediction. A state's shares are as our DFT code divides it among the atoms, and another division would give other shares.", "caution": "Some of these results are doubtful; see the notes after them.", "zero_of_the_shifts": "The blank only adds HfO₂ to HfO₂, which should shift nothing, yet its vacuum step lies 0.26 ± 0.05 V from that of the stack with no layer, for an unknown cause. So the zero of these shifts is unsure by about that much, and those from the blank were mostly more negative than the measured ones.", "threshold_shift_of_all_cells_V": {"mean": -1.317, "standard_error": 0.083, "cells": 126, "mean_from_the_stack_with_no_layer": -1.059}, "r2SCAN": {"vacuum_step_hafnia_less_silica_eV": 1.408, "slab_gap_eV": 2.816, "highest_filled_state_shares": {"O": 0.91, "Si": 0.0, "Hf": 0.04, "Tb": 0.0, "Na": 0.04}, "lowest_empty_state_shares": {"O": 0.72, "Si": 0.21, "Hf": 0.0, "Tb": 0.0, "Na": 0.06}, "threshold_shift_V": -3.407, "largest_force_left_eV_per_angstrom": 0.049, "dopants": {"Na": {"effective_coordination_number": 4.04, "oxygen_bond_angstrom": 2.348, "share_of_its_oxygens_on_Si": 0.65, "share_of_its_oxygens_on_Hf": 0.39}, "Tb": {"effective_coordination_number": 6.07, "oxygen_bond_angstrom": 2.314, "share_of_its_oxygens_on_Si": 0.09, "share_of_its_oxygens_on_Hf": 0.91}}, "Si_O_Si_bridges": 46, "oxygens_on_one_Si": 4, "O_O_bonds": 0}, "HSE06_on_that_structure": {"vacuum_step_hafnia_less_silica_eV": 1.365, "slab_gap_eV": 3.727}, "structure_from_the_learned_potentials": {"cell_angstrom": [10.5, 10.5, 28.0], "elements": "O O O O Si O O Si O O O Si O O Si O O Si O O O O O O O O O O Si O Si O Si O O Si O Si O O O O Si O Si O O Si O O Si Si Si O O Si O O O O O Si Si O Si Si O Si Si Si O O O O O O O O O O O Hf Hf O Hf Hf O O O O O O O O O O O O O Hf O Hf O Hf O O O Hf O O O O Hf O O O O O Hf O Hf O Hf Hf Hf Hf Hf Hf Hf Hf O O O Hf Hf O O Hf O O O Hf O Hf Tb Na O Na Na Tb Na O O Na Na O O O", "tags": "10111101010011110011001101001001100010001001010101010111000000010100100111211111222121211122212122222212121112221111221211211111212212222222111211111111111111", "positions_angstrom": [[1.121, 1.933, 9.72], [8.316, 8.392, 5.222], [5.293, 4.017, 11.578], [1.314, 0.462, 11.902], [1.281, 2.038, 11.381], [9.09, 5.112, 11.979], [6.318, 6.711, 5.043], [6.372, 3.223, 12.584], [1.421, 1.264, 5.297], [5.867, 9.544, 13.092], [6.534, 1.057, 5.722], [5.37, 5.598, 5.735], [2.455, 8.522, 11.236], [4.521, 5.084, 9.308], [8.754, 9.086, 11.228], [10.32, 2.628, 11.969], [9.181, 1.003, 5.363], [1.27, 0.757, 8.594], [8.08, 10.32, 12.012], [7.728, 2.978, 11.717], [0.269, 9.429, 5.498], [5.67, 9.144, 5.53], [8.284, 7.663, 11.907], [4.861, 8.76, 9.812], [2.613, 5.385, 7.338], [6.824, 5.861, 10.651], [7.86, 4.992, 7.899], [8.038, 2.604, 7.08], [5.267, 5.414, 10.746], [3.978, 0.631, 5.498], [2.709, 4.539, 5.954], [9.225, 6.313, 9.722], [3.706, 7.86, 10.447], [3.137, 3.019, 6.251], [5.168, 0.045, 7.795], [8.206, 8.943, 8.122], [1.114, 9.824, 9.374], [0.126, 0.5, 5.88], [1.202, 4.577, 5.361], [2.591, 0.856, 7.667], [2.462, 2.852, 11.979], [9.595, 8.329, 7.543], [6.825, 8.054, 5.804], [4.371, 6.653, 11.323], [2.78, 1.459, 6.166], [3.527, 0.544, 9.975], [8.992, 4.563, 5.56], [8.32, 6.257, 11.122], [10.44, 6.802, 5.569], [6.073, 0.358, 10.497], [10.389, 5.257, 6.042], [1.296, 9.641, 10.998], [3.793, 6.082, 8.178], [10.361, 8.94, 11.37], [9.373, 3.718, 9.763], [6.399, 0.178, 12.108], [3.939, 5.173, 5.066], [8.042, 10.459, 7.556], [7.034, 8.044, 7.433], [0.086, 0.824, 7.493], [4.993, 6.322, 7.135], [9.786, 8.22, 5.928], [7.77, 4.099, 6.55], [8.266, 8.995, 9.7], [9.235, 4.966, 8.769], [4.85, 10.384, 9.464], [6.305, 4.276, 5.891], [5.329, 0.082, 6.172], [9.169, 3.579, 11.382], [7.97, 1.132, 6.445], [10.423, 5.112, 7.677], [3.026, 7.201, 9.061], [1.835, 3.518, 18.962], [9.879, 3.538, 19.296], [5.74, 7.062, 22.903], [9.891, 7.009, 19.321], [4.633, 3.579, 19.289], [4.045, 0.04, 15.447], [2.223, 1.904, 17.064], [9.805, 5.189, 17.251], [8.502, 1.811, 21.14], [1.782, 8.808, 22.529], [4.369, 0.059, 21.43], [2.231, 5.242, 17.226], [9.616, 3.561, 21.43], [6.104, 5.257, 18.932], [5.781, 5.306, 20.947], [7.382, 1.927, 17.259], [4.261, 3.747, 15.56], [4.551, 7.013, 19.294], [8.182, 7.057, 22.955], [2.93, 0.059, 22.954], [3.254, 5.309, 21.142], [7.047, 7.056, 18.758], [0.489, 7.061, 22.901], [1.756, 7.341, 18.444], [5.74, 3.558, 22.905], [0.532, 8.807, 20.944], [2.93, 3.558, 22.957], [1.782, 5.308, 22.529], [8.181, 0.058, 22.953], [7.034, 8.808, 22.53], [6.944, 6.954, 15.192], [1.783, 1.806, 22.529], [9.671, 8.837, 17.201], [0.531, 5.309, 20.943], [7.235, 3.573, 19.214], [0.382, 8.809, 18.817], [4.792, 5.303, 17.439], [3.253, 1.81, 21.141], [8.504, 8.808, 21.14], [8.502, 5.31, 21.139], [5.657, 5.261, 15.498], [4.764, 1.853, 17.413], [6.9, 9.057, 16.939], [9.862, 0.126, 19.263], [8.181, 3.56, 22.957], [5.78, 1.801, 20.947], [3.478, 6.874, 17.494], [0.53, 1.8, 20.945], [3.418, 3.547, 17.498], [4.598, 0.071, 19.254], [7.033, 1.807, 22.531], [5.903, 8.856, 18.78], [3.506, 0.277, 17.341], [0.717, 5.333, 18.697], [0.786, 1.749, 18.673], [8.635, 3.509, 17.712], [4.368, 3.56, 21.433], [6.094, 1.785, 18.894], [2.93, 7.058, 22.955], [5.781, 8.806, 20.947], [9.914, 1.897, 17.179], [9.619, 0.06, 21.428], [7.033, 5.308, 22.531], [3.253, 8.809, 21.14], [0.49, 3.561, 22.899], [4.368, 7.061, 21.43], [5.74, 0.06, 22.903], [0.489, 0.059, 22.901], [4.249, 6.84, 15.513], [8.443, 0.069, 17.213], [6.492, 4.025, 13.947], [9.619, 7.059, 21.428], [5.339, 8.747, 15.226], [9.93, 1.565, 14.685], [5.952, 1.645, 12.812], [0.701, 7.477, 8.938], [8.129, 8.852, 14.068], [8.307, 7.006, 17.002], [3.872, 2.7, 10.272], [8.358, 0.201, 15.291], [7.131, 0.009, 18.974], [6.002, 1.766, 15.422], [3.392, 2.199, 14.055], [1.771, 10.322, 18.411], [7.174, 4.879, 16.949], [4.306, 8.78, 17.384]]}, "structure_after_r2SCAN": {"cell_angstrom": [10.5, 10.5, 28.0], "elements": "O O O O Si O O Si O O O Si O O Si O O Si O O O O O O O O O O Si O Si O Si O O Si O Si O O O O Si O Si O O Si O O Si Si Si O O Si O O O O O Si Si O Si Si O Si Si Si O O O O O O O O O O O Hf Hf O Hf Hf O O O O O O O O O O O O O Hf O Hf O Hf O O O Hf O O O O Hf O O O O O Hf O Hf O Hf Hf Hf Hf Hf Hf Hf Hf O O O Hf Hf O O Hf O O O Hf O Hf Tb Na O Na Na Tb Na O O Na Na O O O", "tags": "10111101010011110011001101001001100010001001010101010111000000010100100111211111222121211122212122222212121112221111221211211111212212222222111211111111111111", "positions_angstrom": [[1.072, 1.943, 9.668], [8.316, 8.392, 5.222], [5.235, 3.954, 11.443], [1.337, 0.5, 11.861], [1.217, 2.068, 11.322], [9.02, 5.022, 11.961], [6.318, 6.711, 5.043], [6.307, 3.113, 12.41], [1.421, 1.264, 5.297], [5.732, 9.405, 12.694], [6.534, 1.057, 5.722], [5.37, 5.598, 5.735], [2.481, 8.541, 11.238], [4.52, 5.075, 9.264], [8.776, 9.045, 11.223], [10.236, 2.554, 11.911], [9.181, 1.003, 5.363], [1.27, 0.757, 8.594], [8.071, 10.294, 11.929], [7.645, 2.9, 11.502], [0.269, 9.429, 5.498], [5.67, 9.144, 5.53], [8.331, 7.62, 11.905], [4.84, 8.756, 9.757], [2.613, 5.385, 7.338], [6.803, 5.856, 10.63], [7.86, 4.992, 7.899], [8.038, 2.604, 7.08], [5.252, 5.39, 10.709], [3.978, 0.631, 5.498], [2.709, 4.539, 5.954], [9.221, 6.288, 9.738], [3.714, 7.861, 10.439], [3.137, 3.019, 6.251], [5.168, 0.045, 7.795], [8.206, 8.943, 8.122], [1.147, 9.826, 9.368], [0.126, 0.5, 5.88], [1.202, 4.577, 5.361], [2.591, 0.856, 7.667], [2.377, 2.96, 11.817], [9.595, 8.329, 7.543], [6.825, 8.054, 5.804], [4.362, 6.63, 11.289], [2.78, 1.459, 6.166], [3.557, 0.564, 9.966], [8.992, 4.563, 5.56], [8.299, 6.21, 11.134], [10.44, 6.802, 5.569], [6.164, 0.353, 10.307], [10.389, 5.257, 6.042], [1.318, 9.654, 11.0], [3.793, 6.082, 8.178], [10.386, 8.942, 11.348], [9.386, 3.692, 9.713], [6.395, 0.117, 11.93], [3.939, 5.173, 5.066], [8.042, 10.459, 7.556], [7.034, 8.044, 7.433], [0.086, 0.824, 7.493], [4.993, 6.322, 7.135], [9.786, 8.22, 5.928], [7.77, 4.099, 6.55], [8.292, 8.931, 9.69], [9.235, 4.966, 8.769], [4.862, 10.381, 9.435], [6.305, 4.276, 5.891], [5.329, 0.082, 6.172], [9.098, 3.514, 11.318], [7.97, 1.132, 6.445], [10.423, 5.112, 7.677], [3.016, 7.196, 9.056], [1.419, 3.402, 18.389], [9.462, 3.448, 18.759], [5.271, 6.96, 22.346], [9.418, 6.912, 18.715], [4.191, 3.469, 18.721], [3.619, -0.08, 14.89], [1.797, 1.803, 16.451], [9.409, 5.057, 16.704], [8.034, 1.709, 20.584], [1.314, 8.706, 21.973], [3.9, -0.043, 20.874], [1.81, 5.138, 16.679], [9.147, 3.459, 20.873], [5.663, 5.146, 18.413], [5.312, 5.204, 20.39], [6.967, 1.826, 16.792], [3.93, 3.648, 15.006], [4.076, 6.914, 18.742], [7.713, 6.955, 22.399], [2.461, -0.043, 22.397], [2.785, 5.207, 20.585], [6.577, 6.971, 18.265], [0.02, 6.959, 22.345], [1.307, 7.241, 17.873], [5.271, 3.456, 22.348], [0.063, 8.705, 20.388], [2.462, 3.456, 22.401], [1.313, 5.206, 21.973], [7.712, -0.044, 22.397], [6.566, 8.706, 21.974], [6.568, 6.831, 14.712], [1.314, 1.705, 21.973], [9.284, 8.748, 16.61], [0.062, 5.207, 20.387], [6.799, 3.47, 18.718], [-0.04, 8.708, 18.263], [4.354, 5.206, 16.911], [2.784, 1.708, 20.584], [8.036, 8.706, 20.584], [8.033, 5.208, 20.583], [5.292, 5.178, 15.051], [4.335, 1.737, 16.847], [6.512, 8.965, 16.419], [9.404, 0.019, 18.679], [7.712, 3.458, 22.4], [5.312, 1.699, 20.391], [3.041, 6.779, 16.95], [0.061, 1.698, 20.389], [3.001, 3.443, 16.93], [4.13, -0.025, 18.693], [6.564, 1.705, 21.975], [5.455, 8.759, 18.256], [3.073, 0.17, 16.786], [0.297, 5.221, 18.148], [0.365, 1.653, 18.139], [8.2, 3.41, 17.211], [3.899, 3.458, 20.877], [5.638, 1.693, 18.367], [2.462, 6.956, 22.398], [5.312, 8.705, 20.39], [9.507, 1.826, 16.675], [9.15, -0.042, 20.872], [6.564, 5.207, 21.975], [2.784, 8.707, 20.584], [0.021, 3.459, 22.343], [3.899, 6.959, 20.874], [5.272, -0.042, 22.346], [0.02, -0.043, 22.345], [3.846, 6.725, 14.977], [8.026, -0.022, 16.764], [6.448, 3.905, 13.757], [9.15, 6.958, 20.872], [4.968, 8.611, 14.745], [9.809, 1.427, 14.469], [5.87, 1.549, 12.604], [0.668, 7.482, 9.041], [7.883, 8.704, 14.005], [7.956, 6.879, 16.603], [3.78, 2.748, 10.141], [7.993, 0.222, 14.846], [6.67, -0.094, 18.47], [5.706, 1.634, 14.98], [3.069, 1.943, 13.802], [1.324, 10.228, 17.835], [6.766, 4.811, 16.52], [3.887, 8.678, 16.833]]}, "notes_on_the_results": {"known_limit": "Where our DFT code holds a lanthanide's 4f shell in the core, it uses pslibrary's PAW files with an added f projector. That projector was set by agreement with VASP, so a repeat in VASP isn't wholly independent. "}, "run_times": ["melt and quench of 2 cells with the learned potential PET-MAD, 64 runs (158 atoms): 2,491 to 6,196 s each on 4 vCPUs (AMD EPYC, Intel Xeon).", "r²SCAN relaxation in our DFT code, 127 runs (158 atoms): 100 to 1,220 s each on 16 vCPUs (AMD EPYC, Intel Xeon).", "HSE06 single point in our DFT code, 4 runs (158 atoms): 748 to 918 s each on 16 vCPUs (Intel Xeon)."]}